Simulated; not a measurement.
{"material": "amorphous Zn₄₈In₃₈Sn₁₄ oxide", "family": "amorphous oxide semiconductors", "design": {"base": "Zn", "second": "Sn", "second_percent": 14, "third": "In", "third_percent": 38, "fourth": null, "fourth_percent": 0}, "nominal_atomic_percent": {"In": 16.31, "O": 57.08, "Sn": 6.01, "Zn": 20.6}, "method": "One cell of this glass, which learned potentials quenched from the melt and DFT then relaxed. One cell's values scatter about the glass's. Springs kept the hot anions from pairing. So fast a quench leaves more disorder than a real glass has, and the composition may really crystallise or unmix. VASP then calculated the cells in r²SCAN+rVV10 at one k-point, without spin. A cell counts as relaxed if no force is over 0.15 eV/Å. A learned potential proposes how the ions follow a strain or a field, and directions in which it slides are pinned. That can leave one cell's modulus a fifth too high. The moduli are Voigt's averages, an upper bound. Neighbours are counted within 1.32 times the cation's usual distance to its three nearest anions, and their means are over the cations. The mean bond length averages each kind of bond's median. The formation energy is from the elements' crystals and molecules, whose runs had their own cutoff and k-meshes, with no correction. The electrons' responses are plain r²SCAN's. The spectrum is of independent electrons on a finer mesh, with the empty bands raised by HSE06's shift. Tauc's line is fitted where α is 30,000 to 200,000 per cm, and no gap is given where it ends well below the cells' lowest transitions. The index is at 633 nm, from ε∞ in a finite field, with that spectrum's dispersion.", "check_against_measurements": {"summary": "Against measurements on dense films and bulk glasses of oxides and oxynitrides, this method's mean error, and its root-mean-square error in a change, were: density 1% low and 5% (45 cases); Young's modulus 18% low and 21% (29 cases); index 1% high and 3% (34 cases); dielectric constant κ 3% low and 37% (76 cases); Tauc gap 13% low and 23% (31 cases, and 1 with no value). Over amorphous materials of all sorts, they were 1% high and 2% for 50 bond lengths, and 1% high and 13% for 53 coordination numbers. No formation energy or thermal conductivity was compared.", "properties": {"density": {"bar": "met", "least_change_taken_as_resolved": "12%"}, "Young's modulus": {"bar": "missed, with an error in a change of 21% (23% among films), against a bar of 11% and 64% for predicting no change", "least_change_taken_as_resolved": "26%"}, "refractive index": {"bar": "missed, with an error in a change of 4.1% among films, against a bar of 3.5% and 19% for predicting no change", "least_change_taken_as_resolved": "7%"}, "dielectric constant κ": {"bar": "missed, with an error in a change of 37% (45% among films), against a bar of 15% and 90% for predicting no change", "least_change_taken_as_resolved": "57%"}, "mean bond length": {"bar": "missed, with an error in a change of 2.7% among films, against a bar of 2% and 22% for predicting no change", "least_change_taken_as_resolved": "4%"}, "mean coordination number": {"bar": "missed, with an error in a change of 13% (15% among films), against a bar of 10% and 69% for predicting no change", "least_change_taken_as_resolved": "17%"}}}, "atoms_in_the_cell": {"In": 16, "O": 56, "Sn": 6, "Zn": 20}, "density_g_per_cm3": 6.505, "youngs_modulus_gpa": 115.35, "mean_coordination": 5.19, "mean_bond_length_angstrom": 2.087, "formation_energy_ev_per_atom": -1.692, "bulk_modulus_gpa": 111.063, "shear_modulus_gpa": 43.466, "failures": [], "structure_from_the_learned_potential": {"cubic_cell_side_angstrom": 10.699, "positions_angstrom": {"In": [[10.042, 10.576, 7.428], [3.294, 3.092, 5.428], [10.569, 4.063, 0.361], [0.231, 6.612, 2.52], [6.21, 5.558, 9.581], [9.527, 7.757, 9.729], [3.209, 2.843, 9.805], [1.913, 1.07, 2.237], [7.691, 4.882, 2.352], [1.496, 5.853, 5.441], [2.213, 10.477, 5.859], [7.132, 9.683, 8.993], [7.226, 2.445, 10.354], [1.921, 7.939, 8.029], [8.97, 4.673, 7.752], [4.274, 5.85, 3.688]], "O": [[6.507, 1.166, 8.803], [0.688, 9.018, 9.247], [2.536, 8.249, 0.991], [8.253, 6.195, 6.508], [4.504, 4.904, 5.694], [3.043, 7.079, 6.478], [4.666, 2.743, 3.665], [8.215, 3.008, 3.593], [1.364, 0.788, 7.514], [2.546, 6.291, 9.23], [4.919, 6.806, 10.549], [8.789, 9.891, 10.313], [9.079, 0.698, 5.699], [3.214, 2.555, 1.157], [6.092, 9.683, 7.077], [6.367, 0.734, 4.418], [7.385, 4.006, 8.848], [9.124, 2.484, 0.518], [2.473, 1.306, 4.482], [7.082, 3.6, 6.214], [2.361, 4.475, 4.133], [10.152, 3.579, 6.522], [9.205, 0.296, 2.669], [6.5, 4.203, 0.738], [5.803, 7.373, 5.048], [2.279, 7.036, 3.579], [2.107, 4.364, 6.963], [6.135, 1.525, 1.228], [8.458, 8.823, 4.805], [0.352, 6.723, 7.147], [9.656, 1.502, 8.612], [7.411, 6.935, 2.095], [3.777, 10.616, 2.236], [3.646, 0.816, 9.618], [3.368, 9.501, 7.553], [4.636, 4.038, 8.906], [10.404, 6.593, 4.527], [1.201, 3.383, 9.49], [0.668, 2.753, 2.139], [7.433, 7.423, 9.944], [0.342, 9.36, 5.874], [4.747, 7.731, 2.522], [4.418, 1.91, 6.761], [10.157, 8.023, 1.145], [0.998, 0.417, 0.332], [5.592, 9.487, 10.389], [3.791, 9.443, 4.848], [10.016, 5.571, 9.42], [5.566, 6.502, 7.603], [3.917, 5.058, 1.777], [1.387, 5.482, 1.076], [6.332, 5.057, 3.905], [6.979, 9.43, 2.195], [8.935, 8.767, 7.76], [9.666, 5.049, 1.945], [1.216, 9.825, 3.004]], "Sn": [[3.062, 8.81, 2.952], [6.139, 8.007, 0.943], [4.698, 8.295, 6.449], [6.417, 5.561, 5.899], [9.59, 7.688, 6.045], [3.097, 6.411, 0.496]], "Zn": [[9.897, 0.856, 10.399], [4.48, 0.739, 3.946], [7.366, 10.369, 5.646], [0.912, 9.252, 0.776], [7.159, 0.642, 2.647], [10.053, 10.181, 4.223], [4.745, 0.296, 0.539], [4.69, 0.411, 7.971], [5.013, 3.219, 1.775], [6.395, 2.839, 4.465], [5.941, 2.815, 7.656], [7.031, 8.045, 3.663], [8.905, 2.625, 5.423], [0.488, 2.532, 7.782], [8.821, 9.42, 1.547], [3.799, 5.356, 7.579], [1.886, 0.061, 9.298], [2.219, 3.985, 2.281], [9.571, 2.221, 2.496], [1.098, 5.154, 8.504]]}}, "structure_relaxed_by_dft": {"cubic_cell_side_angstrom": 10.666, "positions_angstrom": {"In": [[10.016, 10.561, 7.423], [3.288, 3.069, 5.41], [10.521, 4.056, 0.357], [0.225, 6.603, 2.521], [6.197, 5.549, 9.553], [9.489, 7.713, 9.693], [3.195, 2.857, 9.791], [1.896, 1.068, 2.241], [7.666, 4.863, 2.349], [1.459, 5.791, 5.439], [2.205, 10.439, 5.835], [7.103, 9.64, 8.97], [7.195, 2.44, 10.317], [1.906, 7.925, 7.986], [8.937, 4.604, 7.706], [4.253, 5.826, 3.686]], "O": [[6.506, 1.155, 8.767], [0.679, 8.995, 9.219], [2.518, 8.232, 0.993], [8.229, 6.175, 6.508], [4.5, 4.865, 5.703], [3.026, 7.037, 6.442], [4.645, 2.727, 3.661], [8.185, 3.012, 3.577], [1.378, 0.794, 7.479], [2.538, 6.279, 9.187], [4.894, 6.797, 10.505], [8.763, 9.885, 10.269], [9.089, 0.683, 5.667], [3.203, 2.532, 1.166], [6.084, 9.641, 7.053], [6.359, 0.732, 4.412], [7.353, 3.985, 8.816], [9.081, 2.487, 0.515], [2.429, 1.313, 4.47], [7.092, 3.589, 6.197], [2.353, 4.46, 4.124], [10.161, 3.605, 6.433], [9.171, 0.296, 2.653], [6.476, 4.206, 0.727], [5.787, 7.351, 5.029], [2.242, 7.013, 3.578], [2.093, 4.29, 6.959], [6.11, 1.529, 1.224], [8.458, 8.797, 4.778], [0.348, 6.677, 7.149], [9.653, 1.562, 8.558], [7.382, 6.909, 2.088], [3.747, 10.574, 2.239], [3.645, 0.837, 9.581], [3.365, 9.463, 7.542], [4.628, 4.031, 8.887], [10.348, 6.55, 4.524], [1.194, 3.379, 9.475], [0.656, 2.747, 2.124], [7.402, 7.408, 9.913], [0.367, 9.289, 5.912], [4.708, 7.69, 2.515], [4.424, 1.878, 6.713], [10.113, 7.995, 1.132], [1.004, 0.425, 0.336], [5.562, 9.467, 10.364], [3.793, 9.418, 4.836], [9.944, 5.53, 9.394], [5.551, 6.501, 7.584], [3.904, 5.043, 1.77], [1.375, 5.473, 1.063], [6.306, 5.037, 3.895], [6.941, 9.403, 2.197], [8.905, 8.745, 7.74], [9.633, 5.046, 1.942], [1.184, 9.797, 3.042]], "Sn": [[3.034, 8.776, 2.956], [6.103, 7.984, 0.95], [4.689, 8.255, 6.442], [6.406, 5.547, 5.884], [9.56, 7.661, 6.041], [3.081, 6.395, 0.489]], "Zn": [[9.878, 0.882, 10.351], [4.473, 0.72, 3.942], [7.36, 10.325, 5.624], [0.896, 9.216, 0.718], [7.139, 0.65, 2.634], [10.055, 10.132, 4.192], [4.71, 0.306, 0.546], [4.69, 0.402, 7.947], [4.996, 3.218, 1.776], [6.378, 2.822, 4.461], [5.927, 2.805, 7.626], [7.02, 8.023, 3.656], [8.908, 2.604, 5.376], [0.567, 2.573, 7.694], [8.787, 9.399, 1.531], [3.777, 5.337, 7.566], [1.892, 0.083, 9.265], [2.207, 3.976, 2.268], [9.532, 2.213, 2.485], [1.073, 5.151, 8.496]]}}, "run_times": ["melt and quench on the learned potential PET-MAD-S 1.6 (with VASP's single points, to correct its pressure), 6 runs (98 to 100 atoms): 1,821 to 7,157 s each on 16 vCPUs (AMD EPYC, Intel Xeon).", "r²SCAN+rVV10 relaxation in VASP, 6 runs (98 to 100 atoms): 649 to 3,674 s each on 16 vCPUs (AMD EPYC, Intel Xeon).", "r²SCAN response to a field in VASP, 4 runs (98 to 100 atoms): 1,844 to 4,529 s each on 16 vCPUs (AMD EPYC, Intel Xeon).", "r²SCAN+rVV10 force constants in VASP, 4 runs (98 to 100 atoms): 1,630 to 2,107 s each on 16 vCPUs (AMD EPYC).", "r²SCAN+rVV10 elastic constants in VASP, 6 runs (98 to 100 atoms): 2,108 to 4,249 s each on 16 vCPUs (AMD EPYC, Intel Xeon).", "HSE06 levels in VASP, 4 runs (98 to 100 atoms): 296 to 439 s each on 16 vCPUs (AMD EPYC, Intel Xeon).", "r²SCAN optical spectrum in VASP, 4 runs (98 to 100 atoms): 1,187 to 1,717 s each on 16 vCPUs (AMD EPYC, Intel Xeon)."]}